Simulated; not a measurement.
{"formula": "K2MnS2", "space_group": "Ibam", "property": "surface energy and band edges", "of": {"face": "(1 1 0)", "termination": "K, with S at 1.16 Å beneath it as cut"}, "method": {"name": "r²SCAN+rVV10 on a slab, with HSE06 for the band edges that are marked so", "program": "dft", "known_error": "Magnets with a gap are untested, and on ten faces of other crystals ionisation energies were on average 0.8 eV too low in r²SCAN and 0.4 eV off in HSE06, and up to 1.7 and 1.1 too low."}, "notes": ["The slab was started in the crystal's magnetic order, and no other was tried at the face.", "The moments are sizes, for each element's outermost atoms, however deep those lie. Each is within a sphere whose radius is about 0.4 of its atom's shortest bond, so a change in that bond at the face changes the value by that alone.", "The cut parts a slightly buckled plane of atoms, and a face that ends in the whole plane can have very different values.", "The cut breaks 13.8 K–S (3.14 to 3.21 Å) bonds per nm², for the two new faces together.", "The slab's atoms weren't shaken in DFT, so any distortion that orders the orbitals at the face may have been missed. In our tests with a U on six faces whose ions have a choice of orbitals, shaking lowered two surface energies, by 12 and 23%.", "The slab is bare and stoichiometric. A learned potential (PET-OMat) chose its cut and starting positions, from which r²SCAN+rVV10 relaxed it, with its middle held. A reconstruction may have been missed.", "The remaining notes are on the crystal's structure and ground state.", "Without a U, the gap in r²SCAN+rVV10 of a compound with moments on an open d shell can be several times too narrow.", "r²SCAN+rVV10 can choose the wrong magnetic order, or give one to a crystal that really has none."], "values": {"surface_energy_J_per_m2": 0.4, "ionisation_energy_eV": 2.48, "electron_affinity_eV": -0.35, "ionisation_energy_hse06_eV": 3.12, "electron_affinity_hse06_eV": -0.52, "tensile_surface_stress_averaged_over_directions_N_per_m": 0.2, "outer_atoms_move_out_from_slab_middle_A": {"K": -0.17}, "moment_within_spheres_of_topmost_atoms_μB": {"Mn": 4.01}, "their_moment_within_spheres_in_the_crystal_μB": {"Mn": 4.03}}, "structure": {"cell": {"a": 6.86, "b": 12.575, "c": 6.055}, "sites": [["K", "8j", 0.1564, 0.3527, 0], ["Mn", "4a", 0, 0, 0.25], ["S", "8j", 0.195, 0.1035, 0]], "relaxed_in": "r²SCAN+rVV10", "starting_structure": "a measured one from the Crystallography Open Database", "slab": {"atoms": 30, "thickness_A": 18.1, "surface_cell": {"a": 6.05, "b": 7.78, "gamma": 67.1}}}, "ground_state": {"method": "r²SCAN+rVV10", "program": "dft", "energy_above_hull_meV_per_atom": 0, "magnetic_order": "antiferromagnetic"}, "notes_on_the_results": {"notes": ["The slab's lowest empty level lies 0.9 eV below the crystal's conduction band. It isn't counted as a state of the face, since it is bound by under 0.7 eV, if at all, and so probably spreads into the vacuum."]}, "run_times": {"this_property": ["The learned potential PET-OMat, first guess at the structure, which DFT may not use (10 atoms): 8 s on 4 vCPUs (AMD EPYC).", "The learned potential PET-OMat, screening and relaxations of candidate slabs, 3 runs (at most 96 atoms): from 34 s (1 face) to 4.1 min (13 faces) on 16 vCPUs, summing to 5.9 min.", "r²SCAN+rVV10 relaxation in a fixed cell, 6 runs (9 k-points, spin-polarised, cell with vacuum): from 15 s (20 atoms, 3 steps) to 66 s (50 atoms, 4 steps) on 16 vCPUs (AMD EPYC), summing to 3.6 min.", "r²SCAN+rVV10 single point, 7 runs (spin-polarised, cell with vacuum): from 13 s (20 atoms, 12 k-points) to 54 s (50 atoms, 8 k-points) on 16 vCPUs (AMD EPYC), summing to 3.4 min.", "r²SCAN+rVV10 single point, 5 runs (spin-polarised): from 22 s (10 atoms, 48 k-points) to 32 s (10 atoms, 56 k-points) on 4 vCPUs (AMD EPYC), summing to 2.0 min.", "r²SCAN+rVV10 single point with band energies, 3 runs (spin-polarised, cell with vacuum): from 50 s (30 atoms, 12 k-points, bands at 16 k-points) to 2.0 min (50 atoms, 8 k-points, bands at 15 k-points) on 16 vCPUs (AMD EPYC), summing to 4.0 min.", "r²SCAN+rVV10 single point with band energies (10 atoms, 32 k-points, bands at 1 k-point, spin-polarised): 16 s on 4 vCPUs (AMD EPYC).", "HSE06 single point with band energies (10 atoms, 32 k-points, bands at 2 k-points, spin-polarised): 32 s on 16 vCPUs (AMD EPYC).", "HSE06 single point, 3 runs (spin-polarised, cell with vacuum): from 44 s (20 atoms, 4 k-points) to 85 s (30 atoms, 2 k-points) on 16 vCPUs (AMD EPYC), summing to 3.0 min.", "Together these used 5.6 vCPU-hours.", "These runs were for 3 cuts of its faces together."]}}